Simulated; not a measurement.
{"series": "β-Hydride elimination from iPr in MH(iPr), in the gas", "what_changes": "the central atom, M", "about": "These values are gathered from the members' own records, and the series may have further members that aren't given here. A pair of members is compared in the methods that have both. The methods disagree on it if two put it in opposite orders, each by more than any stated margin, and it's otherwise too close to tell if one is within that margin. Signs are counted likewise. A percentage is null where the mean size is within the margin. Agreement between methods doesn't show that they're right.", "quantities": [{"quantity": "the reaction's enthalpy at 298 K, in kJ/mol", "methods_and_checks": ["Single points, in Gaussian bases, on PBE0-D3(BJ) structures, with shared vibrational and spin–orbit terms. CCSD(T) is in a triple-zeta basis, with MP2's correction to quadruple zeta. A member may never have been made. The check that follows covers only the members that are marked as within it. On 16 measured enthalpies of reductive elimination (of H2, CH4, SiH4 or a halogen, mostly from groups 13 and 14), ωB97M-V is off by a mean of 11 kJ/mol (3.7%), and passes the marks that were set beforehand."], "members": [{"member": "ZnH(iPr)", "ωB97M-V": 80.0, "PBE0-D3(BJ)": 93.9, "r²SCAN-D4": 86.9, "ωB97M(2)": 86.3, "CCSD(T)": 91.1}, {"member": "SeH(iPr)", "ωB97M-V": 80.7, "PBE0-D3(BJ)": 92.6, "r²SCAN-D4": 84.5, "ωB97M(2)": 85.1, "CCSD(T)": 81.3}, {"member": "TeH(iPr)", "note": "In ωB97M-V, the saddle is a mixture of spins (⟨S²⟩ is 0.89, against 0.00 for a pure singlet), and its energy isn't corrected for that. Its own record has more doubts.", "ωB97M-V": 84.1, "PBE0-D3(BJ)": 96.6, "r²SCAN-D4": 88.3, "ωB97M(2)": 89.0, "CCSD(T)": 86.8}], "agreement": {"margin": 4.0, "all methods": {"on_each_member's_sign": {"agree": 3, "disagree": 0}, "on_each_pair's_order": {"agree": 0, "disagree": 1, "too_close_to_tell": 2}}, "PBE0-D3(BJ) against ωB97M-V": {"on_each_member's_sign": {"agree": 3, "disagree": 0}, "on_each_pair's_order": {"agree": 0, "disagree": 0, "too_close_to_tell": 3}, "mean_difference": 12.8, "mean_absolute_difference_as_percent_of_the_mean_size": 15.6, "mean_absolute_difference_in_changes_between_members_as_percent_of_their_mean_size": null}, "r²SCAN-D4 against ωB97M-V": {"on_each_member's_sign": {"agree": 3, "disagree": 0}, "on_each_pair's_order": {"agree": 0, "disagree": 0, "too_close_to_tell": 3}, "mean_difference": 4.97, "mean_absolute_difference_as_percent_of_the_mean_size": 6.1, "mean_absolute_difference_in_changes_between_members_as_percent_of_their_mean_size": null}, "ωB97M(2) against ωB97M-V": {"on_each_member's_sign": {"agree": 3, "disagree": 0}, "on_each_pair's_order": {"agree": 0, "disagree": 0, "too_close_to_tell": 3}, "mean_difference": 5.2, "mean_absolute_difference_as_percent_of_the_mean_size": 6.4, "mean_absolute_difference_in_changes_between_members_as_percent_of_their_mean_size": null}, "CCSD(T) against ωB97M-V": {"on_each_member's_sign": {"agree": 3, "disagree": 0}, "on_each_pair's_order": {"agree": 0, "disagree": 1, "too_close_to_tell": 2}, "mean_difference": 4.8, "mean_absolute_difference_as_percent_of_the_mean_size": 5.9, "mean_absolute_difference_in_changes_between_members_as_percent_of_their_mean_size": null}}}, {"quantity": "the saddle point's enthalpy over the separate reactants at 298 K, in kJ/mol", "methods_and_checks": ["Single points, in Gaussian bases, on PBE0-D3(BJ) structures, with shared vibrational and spin–orbit terms. CCSD(T) is in a triple-zeta basis, with MP2's correction to quadruple zeta. A member may never have been made. The check that follows covers only the members that are marked as within it. A check on 9 measured activation energies (of β-hydride elimination from alkyls of B, Al and Ga, and of the decay of SiH4, Si2H6 and GeH4) missed its marks, as only 5 gave a saddle in PBE0. With ωB97M-V added for such saddles, 9 of the same cases give one, and ωB97M-V is off by a mean of 10 kJ/mol (6.3%), and most on Si2H6, whose saddle lies under its products. Its changes between like molecules are 83% off, and too few are clear for a verdict."], "members": [{"member": "ZnH(iPr)", "ωB97M-V": 183.9, "PBE0-D3(BJ)": 179.1, "r²SCAN-D4": 165.0, "ωB97M(2)": 185.8, "CCSD(T)": 181.8}, {"member": "SeH(iPr)", "ωB97M-V": 249.9, "PBE0-D3(BJ)": 228.3, "r²SCAN-D4": 208.5, "ωB97M(2)": 252.0, "CCSD(T)": 238.8}, {"member": "TeH(iPr)", "note": "In ωB97M-V, the saddle is a mixture of spins (⟨S²⟩ is 0.89, against 0.00 for a pure singlet), and its energy isn't corrected for that. Its own record has more doubts.", "ωB97M-V": 206.1, "PBE0-D3(BJ)": 191.0, "r²SCAN-D4": 170.6, "ωB97M(2)": 221.2}], "agreement": {"margin": 4.0, "all methods": {"on_each_member's_sign": {"agree": 3, "disagree": 0}, "on_each_pair's_order": {"agree": 3, "disagree": 0}}, "PBE0-D3(BJ) against ωB97M-V": {"on_each_member's_sign": {"agree": 3, "disagree": 0}, "on_each_pair's_order": {"agree": 3, "disagree": 0}, "mean_difference": -13.8, "mean_absolute_difference_as_percent_of_the_mean_size": 6.5, "mean_absolute_difference_in_changes_between_members_as_percent_of_their_mean_size": 25.5}, "r²SCAN-D4 against ωB97M-V": {"on_each_member's_sign": {"agree": 3, "disagree": 0}, "on_each_pair's_order": {"agree": 3, "disagree": 0}, "mean_difference": -31.9, "mean_absolute_difference_as_percent_of_the_mean_size": 15.0, "mean_absolute_difference_in_changes_between_members_as_percent_of_their_mean_size": 34.1}, "ωB97M(2) against ωB97M-V": {"on_each_member's_sign": {"agree": 3, "disagree": 0}, "on_each_pair's_order": {"agree": 3, "disagree": 0}, "mean_difference": 6.37, "mean_absolute_difference_as_percent_of_the_mean_size": 3.0, "mean_absolute_difference_in_changes_between_members_as_percent_of_their_mean_size": 20.0}, "CCSD(T) against ωB97M-V": {"on_each_member's_sign": {"agree": 2, "disagree": 0}, "on_each_pair's_order": {"agree": 1, "disagree": 0}, "mean_difference": -6.6, "mean_absolute_difference_as_percent_of_the_mean_size": 3.0, "mean_absolute_difference_in_changes_between_members_as_percent_of_their_mean_size": 13.6}}}]}